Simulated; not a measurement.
{"formula": "Rb4Au6Se3S2", "space_group": "P31m", "property": "relaxed structure and formation energy", "method": {"name": "r²SCAN+rVV10", "program": "our DFT code"}, "notes": ["A learned potential took the relaxation's first steps, and DFT finished it. No distortion of lower symmetry was looked for, except any that an order of spins or orbitals brings, so the crystal may be unstable against one.", "The values with spin–orbit coupling rest on a further run, with no atom moved. All the others leave it out. In our tests on six compounds, our DFT code and VASP differed by 0.01 eV per atom on average in the coupling's effect on the formation energy.", "The hull is built from a list of measured and predicted phases of these elements, in the same method. Most of those were relaxed by a learned potential and then loosely by DFT, which in a few left the potential's cell as it was.", "In our tests the cohesive energies of 22 transition metals missed by 0.4 eV per atom on average, and a compound carries its elements' errors in proportion.", "A label such as Rb1 counts that element's sites, in the structure's order.", "The formation energy is relative to bcc Rb, fcc Au, trigonal Se and orthorhombic S₈.", "Our list of phases has no other structure of this formula, so none was compared.", "The gap in r²SCAN+rVV10 is typically 20 to 30% too narrow, by our tests.", "With spin–orbit coupling a gap in r²SCAN+rVV10 is usually too narrow, so it needn't be nearer the real one than the gap without."], "structure": {"cell": {"a": 10.059, "c": 5.088}, "sites": [["Rb", "1a", 0, 0, 0], ["Rb", "3c", 0.406, 0, 0.3261], ["Au", "6d", 0.1744, 0.7183, 0.8034], ["Se", "3c", 0.7539, 0, 0.5207], ["S", "2b", "1/3", "2/3", 0.0632]], "relaxed_in": "r²SCAN+rVV10", "before_relaxation": {"source": "a calculated one, made by putting other elements into a structure from the Materials Project or the Crystallography Open Database and relaxing it with the learned potential PET-OMat", "space_group": "P31m", "cell": {"a": 10.447, "c": 5.381}, "sites": [["Rb", "1a", 0, 0, 0], ["Rb", "3c", 0.4205, 0, 0.3087], ["Au", "6d", 0.1744, 0.7183, 0.782], ["Se", "3c", 0.7595, 0, 0.5426], ["S", "2b", "1/3", "2/3", 0.011]]}}, "values": {"formation_energy_eV_per_atom": -0.683, "energy_above_hull_meV_per_atom": 7, "cohesive_energy_eV_per_atom": 3.38, "band_gap_eV": 2.26, "gap_is_direct": false, "least_direct_gap_eV": 2.3, "density_g_per_cm3": 6.8, "volume_Å3_per_atom": 29.72, "magnetic_order": "none", "formation_energy_with_spin_orbit_eV_per_atom": -0.667, "band_gap_with_spin_orbit_eV": 2.14, "least_direct_gap_with_spin_orbit_eV": 2.19, "dimensions_of_bonding": 3, "is_polar": true, "nearest_neighbours_Å": {"Au–S": 2.32, "Au–Se": 2.43, "Rb–S": 3.33, "Rb–Se": 3.47}, "neighbours": {"Rb1": "6 Se (3 at 3.47 and 3 at 3.63 Å) [RbSe₆ trigonal prism]", "Rb2": "2 S at 3.33 Å, 8 Au at 3.57 to 3.81 Å and 3 Se (1 at 3.64 and 2 at 3.70 Å)", "Au": "1 S at 2.32 Å and 1 Se at 2.43 Å (S–Au–Se 176°)", "Se": "2 Au at 2.43 Å (77° apart) and 5 Rb at 3.47 to 3.70 Å", "S": "3 Au at 2.32 Å and 3 Rb at 3.33 Å [SAu₃Rb₃ octahedron, angles 80 to 105°]"}, "shortest_distances_of_other_pairs_Å": {"Au–Au": 3.04}, "lowest_mixture_of_other_formulas": [{"formula": "Rb4Au6S5", "space_group": "P-62c", "share_of_atoms": 0.4, "formation_energy_eV_per_atom": -0.715, "structure_is_from": "the Materials Project"}, {"formula": "RbAuSe", "space_group": "Cmcm", "share_of_atoms": 0.36, "formation_energy_eV_per_atom": -0.816, "structure_is_from": "the Materials Project"}, {"formula": "RbAuSe2", "space_group": "P4/mbm", "share_of_atoms": 0.16, "formation_energy_eV_per_atom": -0.691, "structure_is_by_analogy": true}, {"formula": "Au", "share_of_atoms": 0.08}], "energy_above_that_mixture_meV_per_atom": 7}, "notes_on_the_results": {"notes": ["No moments survive from a start with parallel spins.", "The band gap is indirect, from M to a point near k = (0.32, 0.32, 0.04). At their nearest, the two edges' k-points lie 0.21 Å⁻¹ apart. The least direct gap lies at a point near k = (0.32, 0.32, 0.01). Here k is in the reciprocal axes of the conventional cell."], "on_the_method": {"known_error": "On compounds with a large volume per atom in our tests, it missed measured formation enthalpies by 0.06 eV per atom and volumes by 1.7% on average. Its competing phases and elements may have used any of our builds. Put on one zero, their energies agreed within 0.13 meV per atom in nine of ten, but about one magnetic run in fifty ended in another state."}}, "run_times": {"relaxation_and_ground_state": ["The learned potential PET-MAD, first guess at the structure, which DFT may not use (15 atoms): 17 s on 4 vCPUs (Intel Xeon).", "Our DFT code, r²SCAN+rVV10 single point, 3 runs (15 atoms): from 9 s (16 k-points) to 61 s (128 k-points) on 4 vCPUs, summing to 84 s.", "Our DFT code, r²SCAN+rVV10 relaxation (15 atoms, 24 k-points, 6 steps): 20 s on 4 vCPUs (Intel Xeon 6975P-C).", "Our DFT code, r²SCAN+rVV10 single point with band energies, 3 runs (15 atoms, 24 k-points): from 21 s to 32 s (both of those: bands at 23 k-points) on 4 vCPUs (Intel Xeon 6975P-C), summing to 78 s.", "Our DFT code, r²SCAN+rVV10+SOC single point with band energies (15 atoms, 16 k-points, bands at 10 k-points): 42 s on 16 vCPUs (Intel Xeon).", "Our DFT code, r²SCAN+rVV10+SOC single point with band energies (15 atoms, 16 k-points, with a search for the band edges over many further k-points): 4 s on one H100 GPU.", "Together these used 24 vCPU-minutes and 4 s of an H100."]}}